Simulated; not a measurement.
{"formula": "BaTc(PO4)2", "space_group": "C2/m", "property": "electric field gradients and quadrupole couplings", "method": {"name": "r²SCAN", "program": "dft", "known_error": "In our tests on 74 crystals, none a known magnet or with a U, 83 quadrupole couplings lay typically 10% from the measured ones, but small ones can be far off, and in four salts with nearly degenerate d orbitals Fe's Mössbauer splittings were mostly 1.6 to 3 times too large."}, "notes": ["The gradients are for atoms at rest. Vzz is the tensor's principal value of largest size. A coupling is the size of eQVzz/h, for the isotope's tabulated quadrupole moment Q (Stone, IAEA, INDC(NDS)-0833, 2021). A site's number counts its element's sites in the structure's order.", "The gradients are those of the magnetic state, whose order, uneven filling of the orbitals or slight distortion can give a site a gradient or an asymmetry that the structure's symmetry forbids. Where it makes a site's atoms differ, the largest is given. An NQR line leaves out the hyperfine field of that order, which would split it.", "The remaining notes are on the crystal's structure and ground state.", "r²SCAN can choose the wrong magnetic order, or give one to a crystal that really has none."], "caution": "The crystal's structure or ground state is in some doubt; see the notes after the results.", "values": {"sites": {"Ba": {"Vzz_1e21_V_per_m2": -11.7, "asymmetry": 0.11, "isotope": "137Ba", "quadrupole_coupling_size_MHz": 66.7, "highest_NQR_line_MHz": 33.4}, "Tc": {"Vzz_1e21_V_per_m2": -4.66, "asymmetry": 0.04, "isotope": "99Tc", "quadrupole_coupling_size_MHz": 14.5, "highest_NQR_line_MHz": 2.42}, "P": {"Vzz_1e21_V_per_m2": -2.7, "asymmetry": 0.06}, "O1": {"Vzz_1e21_V_per_m2": 10.9, "asymmetry": 0.32, "Vzz_axis": "towards a neighbouring P", "isotope": "17O", "quadrupole_coupling_size_MHz": 6.76, "highest_NQR_line_MHz": 1.99}, "O2": {"Vzz_1e21_V_per_m2": 7.71, "asymmetry": 0.06, "Vzz_axis": "towards a neighbouring P", "isotope": "17O", "quadrupole_coupling_size_MHz": 4.77, "highest_NQR_line_MHz": 1.43}, "O3": {"Vzz_1e21_V_per_m2": 10.0, "asymmetry": 0.4, "Vzz_axis": "at 15° to its shortest bond (to P)", "isotope": "17O", "quadrupole_coupling_size_MHz": 6.2, "highest_NQR_line_MHz": 1.81}}}, "structure": {"cell": {"a": 8.194, "b": 5.236, "c": 7.821, "beta": 94.58}, "sites": [["Ba", "2a", 0, 0, 0], ["Tc", "2c", 0, 0, 0.5], ["P", "4i", 0.3705, 0, 0.7058], ["O", "4i", 0.2378, 0, 0.5573], ["O", "4i", 0.3139, 0, 0.8852], ["O", "8j", 0.0203, 0.2598, 0.3134]], "relaxed_in": "r²SCAN", "starting_structure": "a calculated one from the Open Quantum Materials Database"}, "ground_state": {"method": "r²SCAN", "program": "dft", "energy_above_hull_meV_per_atom": 0, "magnetic_order": "antiferromagnetic"}, "notes_on_the_results": {"notes": ["By Löwdin's projections, O1's p orbital along the axis of Vzz holds 1.52 electrons, and the two across it 1.78 each on average; O2's p orbital along the axis of Vzz holds 1.56 electrons, and the two across it 1.76 each on average; O3's p orbital along the axis of Vzz holds 1.53 electrons, and the two across it 1.77 each on average. These counts move charge from anions to cations, so they compare only between sites with like neighbours, and to about 0.03 electron. In our tests such counts followed large changes of a gradient, but not always those of about 10%.", "The remaining notes are on the crystal's structure and ground state.", "Without a U, the gap in r²SCAN of a compound with moments on an open d shell can be several times too narrow."]}, "run_times": {"this_property": ["r²SCAN single point with electric field gradients (24 atoms, 128 k-points, spin-polarised): 27 s on 16 vCPUs (AMD EPYC).", "r²SCAN single point (24 atoms, 128 k-points, spin-polarised): 52 s on 16 vCPUs (Intel Xeon).", "Together these used 21 vCPU-minutes."]}}